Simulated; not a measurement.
{"formula": "In6Bi", "space_group": "R-3", "property": "electric field gradients and quadrupole couplings", "method": {"name": "r²SCAN", "program": "dft", "known_error": "In our tests on 74 crystals, 83 quadrupole couplings of various elements lay typically 10% from the measured ones, and within 25% four times in five, though small ones can be far off."}, "notes": ["Spin–orbit coupling is left out, which can move the gradients at and beside In and Bi. In our tests it moved some heavy elements' by next to nothing, and Bi's in Bi₂Se₃ by over half."], "caution": "Some of these results are doubtful; see the notes after them.", "structure": {"cell": {"a": 14.603, "c": 3.164}, "sites": [["In", "18f", 0.0564, 0.2489, 1.0423], ["Bi", "3a", 0, 0, 0]], "relaxed_in": "r²SCAN", "starting_structure": "a calculated one from the Alexandria database"}, "values": {"sites": null}, "ground_state": {"method": "r²SCAN", "program": "dft", "energy_above_hull_meV_per_atom": 38, "magnetic_order": "none"}, "notes_on_the_results": {"notes": ["The gradients are for atoms at rest. Vzz is the tensor's principal value of largest size, in 10²¹ V/m², and η its asymmetry. C_Q is the size of eQVzz/h, for ²⁰⁹Bi, which has spin 9/2 and Q = −422 mb (arXiv:2503.19488). None is given as a value, since a gradient at Bi didn't settle.", "The gradient at Bi didn't settle, since its Vzz of about +1.43 changes by 8.19 on a coarser mesh of k-points.", "Vzz at other sites: In −4.86.", "At another element's site that isn't called unsure, a coarser mesh of k-points may change the gradient by up to a quarter, or by 0.04 × 10²¹ V/m² where it is small.", "The remaining notes are on the crystal's structure and ground state.", "The crystal's relaxation moved far from the starting structure."]}, "run_times": {"this_property": ["r²SCAN single point with electric field gradients, 2 runs (7 atoms, 800 eV cutoff): 41 s (1,280 k-points) and 55 s (2,160 k-points) on 16 vCPUs (AMD EPYC)."]}}